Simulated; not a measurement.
{"step": "Ru(cymene)(chd)* → Ru(chd)* + cymene*", "covered_by": "H*, 20 in the cell, or 11.8 a nm²", "abbreviations": {"cymene": "p-cymene, C10H14", "chd": "1,3-cyclohexadiene, C6H8"}, "face": "Ru(10-15)", "about": "Part of a network of reactions for the thermal atomic layer deposition of Ru on itself. The slab was cut from the crystal at rev-vdW-DF2's lattice (a = 2.711, c = 4.276 Å), and is 7.2 Å thick, with its lowest 50% of atoms held. It has narrow (0001) terraces, between steps of both close-packed sorts. In rev-vdW-DF2's tests of this slab with Cl, CO and an adatom, a finer k-mesh than the energies' moved an energy of adsorption by up to 0.01 eV (0.6%), a wider cell (where the site was the same) by 0.01 eV (0.6%), and more held layers by 0.13 eV (7.0%), where the percentages are of those energies' mean size.", "method": "Plane-wave PAW DFT in our DFT code. rev-vdW-DF2 made the structures and vibrations, from starts that learned potentials proposed, and r²SCAN+rVV10, optB88-vdW and RPBE are single points on those structures. optB88-vdW is close kin to rev-vdW-DF2, so their agreement shows little. RPBE has no dispersion, so it binds large fragments too weakly, to the slab and to each other. A star marks what is adsorbed. Energies are electronic, with no zero-point energy unless they say so. PET-MAD ran with D3 dispersion. The slab is Ru100, with its lowest 50 atoms held, in a cell of 1.69 nm² by 25 Å, with a dipole correction. Its k-mesh is 2×2 shifted for structures and 2×2 shifted for energies, which are extrapolated from a Gaussian smearing of 0.2 eV. Each energy had a search for lower electronic states. rev-vdW-DF2's also tested for a magnet, and the other methods have spin only where it found one. In a bond or a structure the slab's atoms are marked (s) and the layer's (l), and z is from the slab's highest atom under the layer alone. Atoms count as bonded within 1.22 times the sum of their covalent radii plus 0.1 Å, and hollows of different stacking aren't told apart. Wavenumbers are with the slab held still, so by the reduced mass the stretch of a bond to one of its atoms is too low, by up to about half where that atom is much the lighter. The layer is held still too, so the stretch of a heavy atom's bond to one of its light atoms can be several times too low. The layer's copies are spectators, and whatever the equation names is added to them. Every structure has that same count, which stay whole on the slab but are arranged anew, and its energy is taken against the layer alone, as its own search arranged it, which needn't be the lowest way. What is added can squeeze the spectators into the rest of a small cell, which can cost more than on a wide face at this coverage. Only a metal atom that is added, bare or in a complex, may bond to spectators, and not if one of its ligands is their like. Any other bond to one counts as another species, and so as another step. Whether such a layer would form, or last at a process's temperature, isn't tested here. Each reactant and product is at its lowest found, in a cell of its own with the whole layer. But Ru(cymene)(chd)* was sought by landing the free molecule, so a lower form may lie behind a barrier. A path may pass through such a form, and the values still count from the given one.", "the_layer_alone_in_rev-vdW-DF2": {"copies_by_their_bonds": {"H to 3 Ru": 10, "H to 2 Ru": 10}}, "search": "The learned potential PET-MAD began 32 scans, tried tops in 112 further arrangements of the spectators, and refined the lowest. A further search put DFT's top on the clean face among the spectators. Another search began from a low pose of Ru(cymene)(chd)* that DFT had relaxed. DFT tried only the lowest few paths, and a lower one may exist. Moves between sites, of the spectators too, are taken to be faster than the step.", "known_errors": ["Against 15 barriers of small molecules on Ru, Rh, Ir and NiAl, derived from measurements (three are those of functionals that match molecular beams, one of them RPBE), the mean absolute error was 0.41 eV (46% of the mean size) in rev-vdW-DF2, 0.50 (55%) in r²SCAN+rVV10, 0.35 (39%) in optB88-vdW and 0.16 (18%) in RPBE. On average rev-vdW-DF2 put the 7 from the gas 0.56 eV (77%) too low, the 5 splittings on the surface 0.29 eV (31%) too low and the 3 recombinations 0.28 eV (22%) too high. In rev-vdW-DF2, 29 differences between them of over 0.2 eV (0.87 on average) were 58% off, and 86% had the right sign. So rev-vdW-DF2 missed our pass mark (0.2 eV and 25%, with differences under 50% off and 85% right in sign). RPBE met it. Trends between faces are barely tested. No measured case had a halogen, a precursor or a large ligand, or was on Mo or a silicide.", "In all 26 whole reactions that were checked against tabulated enthalpies (of metal halides, carbonyls and RuO₄), all four methods put the way from the gaseous precursor to the film too far uphill, by a mean 1.6 to 1.9 eV a molecule (47% to 57% of the mean size). Their spread doesn't show this error, and how it's shared among the steps is unknown.", "That check is of clean faces. Among spectators only two values were checked, water's binding among O on Ru and CO's barrier to burning among O on Rh (with 0.44 of a layer, against the measured 0.5), and the mean absolute error was 0.18 eV (20% of the mean size) in rev-vdW-DF2, 0.33 (37%) in r²SCAN+rVV10, 0.18 (21%) in optB88-vdW and 0.27 (30%) in RPBE. These are too few for a pass.", "A lower arrangement may exist. A fragment that is no step's reactant has seldom had such a start.", "Of 161 random states and tops on covered faces, a search twice as long from another seed found one lower by over 0.1 eV for 29 (18%), by 1.12 eV at most, and only a higher one for 25. It found one for 1 of the 2 that had none.", "In 14 random cases with no spin in the narrower cells, VASP's r²SCAN+rVV10 gave the saddles' heights over their two ends within 0.008 eV of this program's on average (1.0% of their mean size), and 0.04 eV at worst."], "outcome": "On the lowest proposed path DFT found no saddle, and its start relaxed straight to the products. The top is no stationary point: DFT relaxed it with its reacting coordinates held where PET-MAD's path was highest, and with springs on any other bond within the adsorbate that was about to part.", "top_above_the_reactants_eV": {"covered": {"rev-vdW-DF2": 0.64, "r²SCAN+rVV10": 0.78, "optB88-vdW": 0.43, "RPBE": 0.32, "range": "0.46 eV, 85% of their mean size (0.35 eV without RPBE)"}, "clean": {"r²SCAN+rVV10": 0.67, "optB88-vdW": 0.67, "RPBE": 0.78}}, "top_above_the_free_molecule_eV": {"covered": {"rev-vdW-DF2": -3.06, "r²SCAN+rVV10": -3.6, "optB88-vdW": -2.94, "RPBE": 0.61, "range": "4.21 eV, 165% of their mean size (0.66 eV without RPBE)", "signs": "differ, but only by RPBE's"}, "clean": {"rev-vdW-DF2": -5.01, "r²SCAN+rVV10": -5.73, "optB88-vdW": -4.84, "RPBE": -1.27}}, "entrance": "PET-MAD pressed the molecule through the layer onto the slab and lifted it off in several ways, and DFT relaxed only the highest point of the lowest one or two, with the height of its centre held and springs that keep its bonds from stretching far, which can raise it. A point whose layer then moved by over 0.8 Å is passed over, so the easiest way in may be lower. It lay 2.0 Å from the slab, and at -1.24 eV against the free molecule in rev-vdW-DF2. So no clear barrier over the gas was seen, but the potential may hide one further in. In rev-vdW-DF2 it takes 0.9 eV/Å to hold it there, so it's on a steep slope, and the top lies elsewhere. The layer moved by up to 0.6 Å in that relaxation, so a point further in may lie higher.", "rates": {"about": "By transition-state theory, at kT/h over the highest in free energy of the top and the two sides, with no tunnelling, diffusion or count of equivalent paths. Where two fragments meet, a constant is per site, and is to be multiplied by both coverages. The adsorbate's atoms vibrate harmonically on a rigid slab, with imaginary modes and those under 50 cm⁻¹ raised to that, which understates the entropy of what is loosely bound. They leave out the layer's own vibrations and the entropy of its arrangements. The products apart have no energy here, so no rise to them is counted.", "°C": [200, 300, 400], "forward": {"rev-vdW-DF2_zero_point_change_to_the_top_eV": 0.02, "rev-vdW-DF2_prefactor_over_the_top_at_300_°C_per_s": "1.1e+13", "log10_rate_constant_per_s": {"rev-vdW-DF2": [6.0, 7.2, 8.1], "r²SCAN+rVV10": [4.4, 6.0, 7.1], "optB88-vdW": [8.2, 9.1, 9.7], "RPBE": [9.3, 10.0, 10.5], "range": [4.9, 4.0, 3.4], "range_without_RPBE": [3.8, 3.1, 2.6]}}, "from_the_gas": {"about": "Of an ideal gas that is trapped at every collision, and then either leaves or takes this step, on 15 sites a nm². It assumes a free way to where the path begins, which may be a ready hole in the layer, so the real chance may be orders of magnitude lower.", "collisions_per_site_and_s_at_10_Pa": [4500.0, 4100.0, 3800.0], "log10_chance_per_collision_if_the_way_in_is_free": {"rev-vdW-DF2": [0.0, 0.0, 0.0], "r²SCAN+rVV10": [0.0, 0.0, 0.0], "optB88-vdW": [0.0, 0.0, 0.0], "RPBE": [-13.5, -12.3, -11.4], "range": [13.5, 12.3, 11.4], "range_without_RPBE": [0.0, 0.0, 0.0]}}}, "in_rev-vdW-DF2": {"apart": {"Ru(cymene)(chd)*": "Ru to 5 Ru; C to 1 Ru (×8); C to 2 Ru"}, "along_the_path": {"top": {"eV_against_the_top_on_the_structures_mesh": 0.0, "parting_Ru1–C24_Å": 2.36, "bonded": "Ru to 5 Ru; C to 1 Ru (×7)"}, "after": {"eV_against_the_top_on_the_structures_mesh": -0.21, "parting_Ru1–C24_Å": 2.96, "bonded": "Ru to 5 Ru; C to 1 Ru (×8)"}}, "at_the_top": {"bonds_to_the_slab_Å": {"Ru1–Ru(s)": [2.48, 2.55, 2.63, 2.79, 2.82], "C7–Ru(s)": [2.17], "C9–Ru(s)": [2.3], "C11–Ru(s)": [2.17], "C22–Ru(s)": [2.25], "C26–Ru(s)": [2.27], "C28–Ru(s)": [2.25], "C30–Ru(s)": [2.21]}, "own_bonds_Å": {"C2–C6": 1.5, "C6–C7": 1.42, "C7–C9": 1.44, "C9–C11": 1.45, "C11–C12": 1.52, "C12–C14": 1.52, "C12–C18": 1.54, "C11–C22": 1.44, "Ru1–C24": 2.36, "C6–C24": 1.44, "C22–C24": 1.46, "C26–C28": 1.42, "C28–C30": 1.47, "C30–C32": 1.53, "C32–C35": 1.53, "Ru1–C38": 2.18, "C26–C38": 1.47, "C35–C38": 1.54}, "bader_charge_e": -0.33, "bader_charges_e": {"Ru1": 0.25, "C2": 0.01, "C6": -0.03, "C7": -0.12, "C9": -0.11, "C11": -0.09, "C12": 0.08, "C14": 0.01, "C18": 0.02, "C22": -0.13, "C24": -0.14, "C26": -0.11, "C28": -0.11, "C30": -0.12, "C32": 0.04, "C35": 0.04, "C38": -0.15}, "work_function_eV": {"the_layer_alone": 5.53, "with_it": 4.21}, "wavenumbers_cm-1": "55 68 71 80 84 100 112 116 122 137 160 166 169 185 199 203 241 254 287 300 309 317 328 344 365 375 423 426 454 479 497 508 526 565 582 594 669 690 730 771 783 787 813 836 842 847 860 871 900 904 927 932 940 951 964 992 999 1001 1018 1040 1050 1076 1082 1096 1117 1123 1155 1157 1170 1174 1238 1259 1264 1280 1285 1291 1307 1314 1325 1338 1351 1352 1355 1387 1393 1403 1411 1414 1426 1426 1431 1442 1446 1451 1456 2747 2887 2910 2916 2919 2920 2934 2938 2962 2968 2986 2999 3005 3010 3012 3025 3035 3049 3058 3062 3064 3116", "to_the_nearest_spectators_Å": ["H34–H(l) 2.17", "H13–H(l) 2.18", "H17–H(l) 2.24"], "structure_Å": "Ru1 0.00 0.00 0.75; C2 -2.50 2.59 2.53; H3 -3.37 3.26 2.58; H4 -1.78 3.03 1.83; H5 -2.02 2.56 3.52; C6 -2.90 1.20 2.12; C7 -4.27 0.87 2.02; H8 -5.02 1.62 2.32; C9 -4.67 -0.47 1.72; H10 -5.74 -0.71 1.75; C11 -3.75 -1.58 1.90; C12 -4.33 -2.84 2.54; H13 -5.26 -3.07 2.00; C14 -3.42 -4.06 2.48; H15 -3.93 -4.95 2.89; H16 -2.48 -3.92 3.03; H17 -3.19 -4.32 1.42; C18 -4.68 -2.53 4.01; H19 -5.17 -3.40 4.48; H20 -3.77 -2.29 4.58; H21 -5.37 -1.67 4.09; C22 -2.36 -1.23 2.01; H23 -1.67 -1.99 2.39; C24 -1.91 0.16 2.13; H25 -1.17 0.33 2.91; C26 2.37 -0.26 2.33; H27 2.92 -1.17 2.57; C28 3.07 0.96 2.12; H29 4.16 0.98 2.21; C30 2.33 2.22 2.13; H31 3.00 3.09 2.17; C32 1.19 2.32 3.15; H33 1.50 3.01 3.96; H34 0.31 2.79 2.69; C35 0.81 0.96 3.74; H36 1.49 0.72 4.58; H37 -0.20 1.01 4.19; C38 0.95 -0.16 2.70; H39 0.54 -1.12 3.06; Ru(s) 0.86 0.48 -1.69; Ru(s) -0.42 -1.82 -0.88; Ru(s) -1.81 0.67 -0.92; Ru(s) 2.71 0.01 0.11; Ru(s) 1.52 2.28 0.08; Ru(s) -4.27 0.79 -0.16; Ru(s) -2.96 -1.60 -0.12; H(l) -0.02 4.71 1.73; H(l) -5.96 -3.18 -0.06; H(l) -1.27 -5.40 1.03"}}, "notes": ["In RPBE the reactant lies above the free molecule at this structure, so barriers and rates from that state mean little there."], "doubts": ["Some of these results are doubtful; see the notes after them."], "notes_on_the_results": {"doubts": ["Ru(cymene)(chd)* has a ring that lies on the surface, and holds its Ru by only one carbon, so it's well on the way to splitting.", "In rev-vdW-DF2 1 of 7 starts of Ru(cymene)(chd)* didn't stay as they were. The lowest of those became Ru(chd)* + cymene*, 0.11 eV above the given state, which may be short-lived.", "On PET-MAD 19 of 56 starts of Ru(cymene)(chd)* broke up, so it may split where it reaches the slab, as most of those starts put it in a ready hole in the layer. Its state is only the lowest that stayed whole.", "Ru(cymene)(chd)* on the clean face has a ring that lies on the slab, and holds its Ru by only one carbon, so it's well on the way to splitting."]}, "run_times": ["a search for a fragment's layers with the learned potential PET-MAD (140 atoms): 1,670 s on 16 vCPUs (AMD EPYC).", "anneals by molecular dynamics, and relaxations with a learned potential, and not DFT (120 atoms): 63 s on one shared H100.", "relaxations with a learned potential, and not DFT (120 atoms): 1 s on one shared H100.", "rev-vdW-DF2 relaxation of a slab in our DFT code, 4 runs (120 atoms): 158 to 213 s each on 16 vCPUs (AMD EPYC).", "rev-vdW-DF2 single point on a slab in our DFT code, with a search for lower electronic states, 4 runs (120 to 159 atoms): 68 to 840 s each on 16 vCPUs (AMD EPYC).", "a search for a fragment's poses with the learned potential PET-MAD (139 atoms): 2,611 s on 16 vCPUs (AMD EPYC).", "a search for a step's saddles with the learned potential PET-MAD, 4 runs (139 to 159 atoms): 2,346 to 3,134 s each on 16 vCPUs (AMD EPYC).", "a search for a fragment's poses among spectators with the learned potential PET-MAD (159 atoms): 1,875 s on 16 vCPUs (AMD EPYC).", "rev-vdW-DF2 search for a saddle and its ends in our DFT code, with the learned potential PET-MAD choosing the steps, 3 runs (159 atoms): 1,288 to 5,740 s each on 16 vCPUs (AMD EPYC, Intel Xeon).", "r²SCAN+rVV10 single point on a slab in our DFT code, with a search for lower electronic states, 2 runs (120 to 159 atoms): 395 to 962 s each on 16 vCPUs (AMD EPYC, Intel Xeon).", "optB88-vdW single point on a slab in our DFT code, with a search for lower electronic states, 2 runs (120 to 159 atoms): 85 to 89 s each on 16 vCPUs (AMD EPYC).", "RPBE single point on a slab in our DFT code, with a search for lower electronic states, 2 runs (120 to 159 atoms): 63 to 88 s each on 16 vCPUs (AMD EPYC).", "rev-vdW-DF2 force constants of an adsorbate by finite differences in our DFT code, 7 runs (159 atoms): 1,368 to 5,521 s each on 16 vCPUs (AMD EPYC, Intel Xeon)."]}